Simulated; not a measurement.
{"step": "Ti(N(CH3)2)3(Cp)* → Ti(cyclo[CCHCHCHCH])(N(CH3)2)3* + H*", "abbreviations": {"Cp": "cyclopentadienyl, C5H5"}, "face": "C49-TiSi₂(021)", "about": "Part of a network of reactions for the thermal atomic layer deposition of TiSi2 on itself. The slab was cut from the crystal at rev-vdW-DF2's lattice (a = 3.537, b = 13.585, c = 3.572 Å), and is 8.6 Å thick, with its lowest 56% of atoms held and Si outermost. In rev-vdW-DF2 it had the lowest surface energy, by only 0.1%, of 34 endings of 9 low-index faces that aren't polar, each in its smallest cell, at chemical potentials midway between those of the film's equilibria with its two neighbouring solids. In rev-vdW-DF2's tests of this slab with Cl, CO and an adatom, a finer k-mesh than the energies' moved an energy of adsorption by up to 0.010 eV (0.7%), a wider cell (where the site was the same) by 0.01 eV (0.8%), and more held layers by 0.04 eV (3.3%), where the percentages are of those energies' mean size. By rev-vdW-DF2's static energies this ending would take up more Si even at the film's Si-poor limit, so a lone fragment here binds to a face that would probably be partly covered. The solid TiSi2 of a cycle's reactions is the usual form, against which this one's static energy is -0.015 eV an atom in rev-vdW-DF2. The film is taken to be this form of the crystal, though it may grow in another, or be amorphous.", "method": "Plane-wave PAW DFT in our DFT code. rev-vdW-DF2 made the structures and vibrations, from starts that learned potentials proposed, and r²SCAN+rVV10, optB88-vdW and RPBE are single points on those structures. optB88-vdW is close kin to rev-vdW-DF2, so their agreement shows little, and RPBE has no dispersion, so it binds large fragments too weakly. A star marks what is adsorbed. Each fragment is alone in its cell on a clean face, where a film that grows is crowded and rough. Energies are electronic, with no zero-point energy unless they say so. The slab is Ti42Si84, with its lowest 70 atoms held, in a cell of 1.90 nm² by 30 Å, with a dipole correction. Its k-mesh is 2×2 shifted for structures and 2×2 shifted for energies, which are extrapolated from a Gaussian smearing of 0.2 eV. Each energy had a search for lower electronic states. rev-vdW-DF2's also tested for a magnet, and the other methods have spin only where it found one. Wavenumbers are with the slab held still, so by the reduced mass the stretch of a bond to one of its atoms is too low, by up to about half where that atom is much the lighter. Reactants and products are each at their lowest found, and apart, from runs that aren't among those timed here. For a metal complex that any cycle doses, a whole silane, H2, O2, O3 and N2O, that is only among the forms in which it lands from the gas. Free molecules and solids were relaxed in rev-vdW-DF2 too, in cells and meshes of their own, and each method has one cutoff for them and the slab. Atoms count as bonded within 1.22 times the sum of their covalent radii plus 0.1 Å, and hollows of different stacking aren't told apart.", "search": "The learned potential PET-MAD began 18 scans and 40 guesses with the bonds half made, and refined the lowest, which it also tried at 24 other places. Another learned potential climbed from 32 copies of the lowest tops. DFT tried 1 of the lowest paths, and a lower one may exist. Moves between sites and conformers are taken to be faster than the step. One calculator jumped between all these structures, which is the likely cause of any warning on its trajectory's energy.", "known_errors": ["Against 15 barriers of small molecules on Ru, Rh, Ir and NiAl, derived from measurements (three are those of functionals that match molecular beams, one of them RPBE), the mean absolute error was 0.41 eV (46% of the mean size) in rev-vdW-DF2, 0.50 (55%) in r²SCAN+rVV10, 0.35 (39%) in optB88-vdW and 0.16 (18%) in RPBE. On average rev-vdW-DF2 put the 7 from the gas 0.56 eV (77%) too low, the 5 splittings on the surface 0.29 eV (31%) too low and the 3 recombinations 0.28 eV (22%) too high. In rev-vdW-DF2, 29 differences between them of over 0.2 eV (0.87 on average) were 58% off, and 86% had the right sign. So rev-vdW-DF2 missed our pass mark (0.2 eV and 25%, with differences under 50% off and 85% right in sign). RPBE met it. Trends between faces are barely tested. No measured case had a halogen, a precursor or a large ligand, or was on Mo or a silicide.", "In all 26 whole reactions that were checked against tabulated enthalpies (of metal halides, carbonyls and RuO₄), all four methods put the way from the gaseous precursor to the film too far uphill, by a mean 1.6 to 1.9 eV a molecule (47% to 57% of the mean size). Their spread doesn't show this error, and how it's shared among the steps is unknown.", "A random 162 steps were searched again on PET-MAD alone, about three times as hard and from another seed. In rev-vdW-DF2 its top was over 0.1 eV lower (about 14% of a typical barrier) in 24, and that much higher in 11. Only 10 of the lower ones were converged saddles that lead to the products, and those were at most 0.5 eV lower.", "As a test of the program alone, VASP made r²SCAN+rVV10 single points on the same structures for 1099 steps of smaller fragments without spin. Its barriers differed from our DFT code's by a mean 0.004 eV (0.6% of their mean size), and by at most 0.03."], "outcome": "The top is a saddle that was converged on DFT's forces, with a negative curvature along its mode. DFT relaxations from its two sides gave the structures before and after it. Those could stop at 0.05 eV/Å, so either may be a shelf and no true minimum.", "top_above_the_reactants_eV": {"rev-vdW-DF2": 0.82, "r²SCAN+rVV10": 0.76, "optB88-vdW": 0.95, "RPBE": 1.49, "range": "0.73 eV, 73% of their mean size (0.19 eV without RPBE)"}, "top_above_the_free_molecule_eV": {"rev-vdW-DF2": -0.41, "r²SCAN+rVV10": -0.64, "optB88-vdW": -0.4, "RPBE": 1.95, "range": "2.59 eV, 305% of their mean size (0.24 eV without RPBE)", "signs": "differ, but only by RPBE's"}, "reaction_energy_eV": {"rev-vdW-DF2": -0.51, "r²SCAN+rVV10": -0.7, "optB88-vdW": -0.4, "RPBE": 0.22, "range": "0.92 eV, 201% of their mean size (0.30 eV without RPBE)", "signs": "differ, but only by RPBE's"}, "rates": {"about": "By transition-state theory, at kT/h over the highest in free energy of the top and the two sides, with no tunnelling, diffusion or count of equivalent paths. Where two fragments meet, a constant is per site, and is to be multiplied by both coverages. The adsorbate's atoms vibrate harmonically on a rigid slab, with imaginary modes and those under 50 cm⁻¹ raised to that, which understates the entropy of what is loosely bound.", "°C": [200, 300, 400], "forward": {"rev-vdW-DF2_zero_point_change_to_the_top_eV": -0.18, "rev-vdW-DF2_prefactor_over_the_top_at_300_°C_per_s": "2.4e+12", "log10_rate_constant_per_s": {"rev-vdW-DF2": [5.5, 6.8, 7.7], "r²SCAN+rVV10": [6.1, 7.3, 8.1], "optB88-vdW": [4.2, 5.7, 6.7], "RPBE": [-1.6, 0.9, 2.7], "range": [7.7, 6.4, 5.4], "range_without_RPBE": [1.9, 1.6, 1.4]}}, "backward": {"rev-vdW-DF2_zero_point_change_to_the_top_eV": -0.11, "rev-vdW-DF2_prefactor_over_the_top_at_300_°C_per_s": "7.1e+13", "log10_rate_constant_per_s": {"rev-vdW-DF2": [0.8, 3.2, 4.9], "r²SCAN+rVV10": [-0.6, 2.0, 3.8], "optB88-vdW": [0.6, 3.0, 4.7], "RPBE": [1.4, 3.7, 5.3], "range": [2.0, 1.7, 1.5], "range_without_RPBE": [1.4, 1.2, 1.1]}}, "from_the_gas": {"about": "Of an ideal gas that is trapped at every collision, and then either leaves or takes this step, on 15 sites a nm².", "collisions_per_site_and_s_at_10_Pa": [5200.0, 4700.0, 4300.0], "log10_chance_per_collision": {"rev-vdW-DF2": [-3.2, -4.0, -4.5], "r²SCAN+rVV10": [-0.8, -1.9, -2.7], "optB88-vdW": [-3.3, -4.0, -4.5], "RPBE": [-28.3, -24.7, -22.1], "range": [27.5, 22.8, 19.4], "range_without_RPBE": [2.5, 2.1, 1.8]}}}, "in_rev-vdW-DF2": {"apart": {"Ti(N(CH3)2)3(Cp)*": "N to 1 Si", "Ti(cyclo[CCHCHCHCH])(N(CH3)2)3*": "Ti to 2 Si; N to 1 Si (×2); C to 1 Si and 1 Ti", "H*": "H to 1 Si"}, "along_the_path": {"before": {"eV_against_the_top_on_the_structures_mesh": -0.06, "parting_C31–H32_Å": 1.21, "bonded": "N to 1 Si (×2); C to 1 Si and 1 Ti; H to 1 Ti"}, "top": {"eV_against_the_top_on_the_structures_mesh": 0.0, "parting_C31–H32_Å": 1.43, "bonded": "N to 1 Si (×2); C to 1 Si and 1 Ti; H to 1 Ti"}, "after": {"eV_against_the_top_on_the_structures_mesh": -1.13, "parting_C31–H32_Å": 2.79, "bonded": "Ti to 1 Si; N to 1 Si (×2); C to 1 Si and 1 Ti; H to 1 Si and 1 Ti"}}, "at_the_top": {"bonds_to_the_slab_Å": {"N6–Si(s)": [1.96], "N15–Si(s)": [1.96], "C31–Si(s)": [2.01], "C31–Ti(s)": [2.55], "H32–Ti(s)": [1.83]}, "own_bonds_Å": {"Ti1–N6": 2.22, "C2–N6": 1.49, "N6–C7": 1.49, "Ti1–N15": 2.24, "C11–N15": 1.49, "N15–C16": 1.49, "Ti1–N24": 1.95, "C20–N24": 1.45, "N24–C25": 1.46, "Ti1–C29": 2.47, "Ti1–C31": 2.46, "C29–C31": 1.48, "Ti1–C33": 2.27, "C31–C33": 1.47, "Ti1–C35": 2.35, "C33–C35": 1.42, "Ti1–C37": 2.46, "C29–C37": 1.4, "C35–C37": 1.42}, "bader_charge_e": -1.26, "bader_charges_e": {"Ti1": 1.76, "C2": 0.28, "N6": -1.31, "C7": 0.28, "C11": 0.28, "N15": -1.31, "C16": 0.27, "C20": 0.34, "N24": -1.08, "C25": 0.33, "C29": -0.15, "C31": -0.67, "C33": -0.2, "C35": -0.14, "C37": -0.09}, "work_function_eV": {"clean": 4.95, "with_it": 3.52}, "d_band_centre_of_the_bonded_atoms_when_clean_eV": 1.02, "moment_of_the_cell_μB": 0.47, "largest_move_of_a_slab_atom_Å": 0.18, "wavenumbers_cm-1": "827i 51 64 72 76 83 95 111 120 144 152 158 163 176 192 205 208 217 221 233 238 249 257 268 295 311 318 321 340 342 364 391 426 452 485 509 547 557 575 636 782 794 803 822 834 856 862 901 928 959 993 995 1026 1029 1046 1053 1060 1064 1073 1080 1089 1100 1108 1119 1123 1135 1175 1183 1215 1248 1337 1373 1379 1380 1386 1401 1402 1403 1414 1417 1418 1423 1426 1431 1433 1437 1443 1450 1454 1454 1463 1616 2857 2864 2889 2897 2902 2907 2909 2914 2966 2973 2977 3003 3015 3036 3042 3050 3066 3077 3083 3113 3125 3145", "structure_Å": "Ti1 0.00 0.00 2.75; C2 -2.93 0.95 2.65; H3 -2.92 0.93 3.75; H4 -2.56 1.92 2.29; H5 -3.98 0.85 2.33; N6 -2.12 -0.17 2.12; C7 -2.77 -1.41 2.62; H8 -2.63 -1.50 3.71; H9 -2.36 -2.30 2.13; H10 -3.85 -1.39 2.39; C11 2.39 -2.03 2.60; H12 3.08 -1.43 1.99; H13 2.48 -1.70 3.65; H14 2.73 -3.08 2.54; N15 1.00 -1.90 2.11; C16 0.23 -3.10 2.54; H17 0.04 -3.12 3.61; H18 0.79 -4.01 2.26; H19 -0.73 -3.15 2.00; C20 0.34 -1.52 5.47; H21 0.92 -1.08 6.30; H22 1.02 -2.18 4.92; H23 -0.46 -2.14 5.92; N24 -0.21 -0.47 4.63; C25 -0.89 0.48 5.51; H26 -0.19 0.93 6.24; H27 -1.36 1.29 4.95; H28 -1.68 -0.03 6.09; C29 2.12 1.12 2.17; H30 3.06 0.62 1.95; C31 1.13 1.48 1.13; H32 0.89 0.13 0.70; C33 0.05 2.11 1.91; H34 -0.82 2.58 1.45; C35 0.46 2.24 3.26; H36 -0.10 2.76 4.04; C37 1.72 1.62 3.41; H38 2.28 1.52 4.34; Si(s) -2.04 -0.07 0.16; Si(s) 0.98 -1.87 0.15; Ti(s) 0.30 0.37 -1.01; Si(s) 1.75 2.58 -0.42"}}, "notes": ["Ti(N(CH3)2)3(Cp)* is taken as it lands from the gas, with no full bond from its Ti to the slab. A form with one may be much lower, and may be the one in which it lands on another face.", "Whatever has over nine atoms other than H is in a wider cell than the rest. Each energy is taken against its own cell's clean slab.", "In RPBE the reactant lies above the free molecule at this structure, so that method's rates here mean little."], "run_times": ["a search for a fragment's poses with the learned potential PET-MAD (164 atoms): 1,575 s on 16 vCPUs (AMD EPYC).", "a search for a step's saddles with the learned potential PET-MAD (164 atoms): 1,656 s on 16 vCPUs (Intel Xeon).", "rev-vdW-DF2 search for a saddle and its ends in our DFT code, with the learned potential PET-MAD choosing the steps (164 atoms): 4,221 s on 16 vCPUs (Intel Xeon).", "rev-vdW-DF2 relaxation of a slab in our DFT code (126 atoms): 64 s on 16 vCPUs (AMD EPYC).", "rev-vdW-DF2 single point on a slab in our DFT code, with a search for lower electronic states, 3 runs (126 to 164 atoms): 69 to 683 s each on 16 vCPUs (AMD EPYC, Intel Xeon).", "r²SCAN+rVV10 single point on a slab in our DFT code, with a search for lower electronic states, 2 runs (126 to 164 atoms): 154 to 428 s each on 16 vCPUs (AMD EPYC, Intel Xeon).", "optB88-vdW single point on a slab in our DFT code, with a search for lower electronic states, 2 runs (126 to 164 atoms): 61 to 644 s each on 16 vCPUs (AMD EPYC).", "RPBE single point on a slab in our DFT code, with a search for lower electronic states, 2 runs (126 to 164 atoms): 65 to 370 s each on 16 vCPUs (AMD EPYC, Intel Xeon).", "searches for saddles and their ends with a learned potential, and not DFT (164 atoms): 33 s on one shared H100.", "rev-vdW-DF2 force constants of an adsorbate by finite differences in our DFT code, 7 runs (164 atoms): 2,123 to 5,676 s each on 16 vCPUs (AMD EPYC, Intel Xeon)."]}